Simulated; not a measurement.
{"formula": "ZnC2S2O6F6", "space_group": "R-3", "property": "band gap", "method": {"name": "HSE06, without phonons or spin–orbit coupling, but for the values that name the coupling", "program": "dft"}, "notes": ["Coordinates of k are in the reciprocal axes of the conventional cell."], "structure": {"cell": {"a": 4.868, "c": 30.664}, "sites": [["Zn", "3a", 0, 0, 0], ["C", "6c", 0, 0, 0.2212], ["S", "6c", 0, 0, 0.2814], ["O", "18f", 0.0311, 0.39, 0.3738], ["F", "18f", 0.0212, 0.2675, 0.2068]], "relaxed_in": "r²SCAN+rVV10", "starting_structure": "a calculated one from the Materials Cloud three-dimensional crystals database, as copied in the data set Massive Atomic Diversity"}, "values": {"band_gap_eV": 8.14, "gap_type": "indirect", "valence_top_at": "zone-boundary point k = (0, 0.5, 1)", "conduction_bottom_at": "Γ", "least_direct_gap_eV": 8.33, "least_direct_gap_at": "zone-boundary point k = (0, 0.5, 1)", "band_gap_with_spin_orbit_eV": 8.14}, "ground_state": {"method": "r²SCAN+rVV10", "program": "dft", "energy_above_hull_meV_per_atom": 127, "band_gap_eV": 6.69, "magnetic_order": "none"}, "notes_on_the_results": {"notes": ["Spin–orbit coupling doesn't change the gap in r²SCAN on this structure, and so is taken not to change HSE06's."], "on_the_method": {"known_error": "In our tests on 19 crystals other than halides to which it gave over 6 eV, HSE06 missed the measured gap, mostly an edge of absorption, by 0.65 eV on average, and was usually too narrow."}}, "run_times": {"this_property": ["HSE06 single point (17 atoms, 32 k-points): 8 s on 16 vCPUs (AMD EPYC).", "r²SCAN single point (17 atoms, 49 k-points): 6 s on 4 vCPUs (AMD EPYC).", "r²SCAN single point (17 atoms, 242 k-points): 7 s on 16 vCPUs (AMD EPYC).", "r²SCAN single point with band energies (17 atoms, 49 k-points, bands at 69 k-points): 8 s on 16 vCPUs (AMD EPYC).", "r²SCAN single point with band energies (17 atoms, 49 k-points, bands at 10 k-points): 4 s on 4 vCPUs (AMD EPYC).", "r²SCAN+SOC single point with band energies (17 atoms, 49 k-points, with a search for the band edges over many further k-points): 14 s on 16 vCPUs (AMD EPYC).", "Together these used 11 vCPU-minutes.", "Of these, the runs added for a study of the band edges with spin–orbit coupling (methods run: r²SCAN, r²SCAN+SOC) used 8.4 vCPU-minutes.", "A calculation may also rest on runs that weren't added for it."]}}